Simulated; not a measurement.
{"formula": "BaZn2As2", "space_group": "Pnma", "property": "self-trapping of a carrier as a small polaron", "of": {"carrier": "electron"}, "method": {"name": "r²SCAN supercell at one k-point, searched from several distortions in PBEsol, with the carrier's self-interaction avoided by taking its energy from an orbital of the distorted, neutral cell and its forces from a run with a twentieth of it", "program": "VASP 6.6.1, with our DFT code for the permittivities", "known_error": "In 34 cases in oxides and halides, of which only three were free holes, it agreed with measurement on whether a carrier traps itself."}, "notes": ["A starting distortion around a single atom was calculated for Ba and Zn, and for no other element.", "Only a few of the crystal's bonds and sites were distorted, so a trap elsewhere isn't ruled out."], "caution": "The crystal's structure or ground state is in some doubt; see the notes after the results.", "structure": {"cell": {"a": 10.032, "b": 4.246, "c": 10.874}, "sites": [["Ba", "4c", 0.247, 0.25, 0.3262], ["Zn", "4c", 0.048, 0.25, 0.6172], ["Zn", "4c", 0.099, 0.25, 0.0505], ["As", "4c", 0.3504, 0.25, 0.0399], ["As", "4c", 0.4788, 0.25, 0.6595]], "relaxed_in": "r²SCAN", "starting_structure": "a measured one from the Crystallography Open Database"}, "values": {"trapping_energy_eV": 0.0}, "ground_state": {"method": "r²SCAN", "program": "our DFT code", "energy_above_hull_meV_per_atom": 0, "magnetic_order": "none"}, "notes_on_the_results": {"notes": ["The supercell has 60 atoms, and its images lie 10.0 Å apart. In that cell, at one mean-value k-point, away from Γ, VASP relaxed four starting distortions with PBEsol, in which none bound the electron, and then the likeliest of them with r²SCAN. In r²SCAN, at that k-point, the undistorted cell's lowest empty orbital is 49% on Ba, 31% on Zn and 20% on As, counting only what lies within spheres about the atoms, which would miss much of it if it is s-like.", "No self-trapped electron was found. From the likeliest starting structure it spread too far to count as localised in both functionals, even when the forces that it exerts on the atoms were artificially increased. So the trapping energy is given as 0. A large polaron, wider than the cell, isn't ruled out.", "The remaining notes are on the crystal's structure and ground state.", "Learned potentials relaxed some other structures of this formula and put them higher, and DFT didn't calculate them, so one may still be lower.", "At its size, the gap in r²SCAN is typically 20 to 40% too narrow, by our tests, and can be under half the real one."]}, "run_times": {"this_property": ["Our DFT code, r²SCAN single point (20 atoms, 24 k-points): 17 s on 4 vCPUs (Intel Xeon 6975P-C).", "Our DFT code, r²SCAN DFPT permittivity and Born charges with their ground state (20 atoms, 20 k-points): 46 s on one H100 GPU.", "Our DFT code, r²SCAN DFPT Γ-point phonons with their ground state (20 atoms, 20 k-points): 24 min on 16 vCPUs (AMD EPYC)."]}}